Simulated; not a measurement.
{"formula": "C14H8F12FeP2", "space_group": "C2/c", "property": "orbital make-up of the electronic states", "method": {"name": "r²SCAN+rVV10, with Löwdin's projections of the states", "program": "our DFT code", "known_error": "In our tests on 61 crystals, our DFT code and VASP agreed within 0.05 eV on a centre and 1 point on a share nine times in ten, but another choice of orbitals often changes a share by 10 to 60% of itself, and typically moves a centre by 0.1 eV, or by 0.3 for an early metal's d and 0.7 for a metal's p."}, "notes": ["Our DFT code projects the states on free atoms' orbitals, made orthogonal by Löwdin's method, and our own script averages over energy, so counts and shares are approximate.", "A shell's centre is the mean energy of the middle 80% of its filled states, over all its element's atoms, and its marks are the means around their 10% and 90% points. Its count includes its share of the bonds, so a formally empty shell has one too.", "Energies are from the valence-band top, and states are counted down to −12 eV. A shell may have gaps between its marks, so its centre is a mean and needn't be a level. Weight in a distant band can pull a mark far out, and the centre too.", "The shares of the highest filled and the lowest empty state are means over any states that are degenerate with them. Those within 0.3 eV can differ, since a flatter band nearby can outweigh that state.", "The rest of the states lies in shells that aren't named, such as most elements' outer s, or in no orbital, as between the atoms. Most metals' empty p shells aren't projected on, so their neighbours' counts and shares take in part of that weight.", "The remaining notes are on the crystal's structure and ground state.", "In a crystal of molecules, the gap in r²SCAN+rVV10 was typically 35 to 45% narrower than by G₀W₀ in our tests."], "caution": "Some of these results are doubtful; see the notes after them.", "values": {"filled_shells": {"Fe 3d": {"electrons_per_atom": 6.7, "centre_eV": -0.54, "lower_mark_eV": -3.6, "upper_mark_eV": 0.0}, "C 2p": {"electrons_per_atom": 2.5, "centre_eV": -5.84, "lower_mark_eV": -10.1, "upper_mark_eV": -1.9}, "P 3p": {"electrons_per_atom": 2.7, "centre_eV": -3.91, "lower_mark_eV": -9.2, "upper_mark_eV": -1.6}, "H 1s": {"electrons_per_atom": 0.7, "centre_eV": -6.82, "lower_mark_eV": -9.4, "upper_mark_eV": -4.6}, "F 2p": {"electrons_per_atom": 5.1, "centre_eV": -7.01, "lower_mark_eV": -10.4, "upper_mark_eV": -5.0}}, "shares_within_0.3_eV_of_the_valence_band_top_percent": {"Fe 3d": 81, "C 2p": 16, "the rest": 2}, "shares_within_0.3_eV_of_the_conduction_band_bottom_percent": {"Fe 3d": 47, "C 2p": 35, "P 3p": 8, "F 2p": 1, "H 1s": 1, "the rest": 8}, "shares_of_the_highest_filled_state_percent": {"Fe 3d": 81, "C 2p": 17, "the rest": 1}, "shares_of_the_lowest_empty_state_percent": {"Fe 3d": 42, "C 2p": 32, "P 3p": 13, "F 2p": 2, "the rest": 12}}, "structure": {"cell": {"a": 17.352, "b": 9.496, "c": 12.21, "beta": 126.89}, "sites": [["Fe", "4e", 0, 0.2347, 0.25], ["C", "8f", 0.0431, 0.2522, 0.9573], ["C", "8f", 0.1089, 0.1989, 0.2369], ["C", "8f", 0.1109, 0.3428, 0.2758], ["C", "8f", 0.1181, 0.1099, 0.3401], ["C", "8f", 0.1219, 0.3413, 0.4008], ["C", "8f", 0.1268, 0.1988, 0.4406], ["C", "8f", 0.2338, 0.1777, 0.1669], ["P", "8f", 0.1085, 0.1207, 0.1031], ["H", "8f", 0.1039, 0.4351, 0.2193], ["H", "8f", 0.119, -0.0038, 0.3399], ["H", "8f", 0.1238, 0.433, 0.4544], ["H", "8f", 0.1332, 0.1638, 0.5298], ["F", "8f", 0.0491, 0.2115, 0.634], ["F", "8f", 0.0408, 0.3862, -0.0093], ["F", "8f", 0.0834, 0.2538, 0.8914], ["F", "8f", 0.2034, 0.379, 0.7075], ["F", "8f", 0.2505, 0.1822, 0.8209], ["F", "8f", 0.243, 0.3718, 0.9129]], "relaxed_in": "r²SCAN+rVV10", "starting_structure": "a measured one from the Crystallography Open Database"}, "ground_state": {"method": "r²SCAN+rVV10", "program": "our DFT code", "energy_above_hull_meV_per_atom": 457, "magnetic_order": "none"}, "notes_on_the_results": {"notes": ["What a shell has below the lowest energy that is counted, as in the 2s bands of N, O and F, is left out, so its count can be short. That limit may run through a band here, so the marks and centres of C 2p and F 2p may depend on it.", "The remaining notes are on the crystal's structure and ground state.", "The crystal's relaxation moved far from the starting structure.", "Its volume ends 8% smaller than in the measured structure from which it began. The calculation leaves out thermal and zero-point expansion."]}, "run_times": {"this_property": ["Our DFT code, r²SCAN+rVV10 single point with density of states (74 atoms, 4×4×4 k-mesh, 7×7×7 k-mesh for the density of states): 9.8 min on 16 vCPUs (Intel Xeon)."]}}